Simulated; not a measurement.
{"formula": "YIn2Sn2", "space_group": "Cmcm", "property": "orbital make-up of the electronic states", "method": {"name": "r²SCAN, with Löwdin's projections of the states", "program": "our DFT code", "known_error": "In our tests on 61 crystals, our DFT code and VASP agreed within 0.05 eV on a centre and 1 point on a share nine times in ten, but another choice of orbitals often changes a share by 10 to 60% of itself, and typically moves a centre by 0.1 eV, or by 0.3 for an early metal's d and 0.7 for a metal's p."}, "notes": ["Our DFT code projects the states on free atoms' orbitals, made orthogonal by Löwdin's method, and our own script averages over energy, so counts and shares are approximate.", "A shell's centre is the mean energy of the middle 80% of its filled states, over all its element's atoms, and its marks are the means around their 10% and 90% points. Its count includes its share of the bonds, so a formally empty shell has one too.", "Energies are from the Fermi level, and states are counted down to −17 eV. A shell may have gaps between its marks, so its centre is a mean and needn't be a level. Weight in a distant band can pull a mark far out, and the centre too.", "Densities of states are of both spins, and are converged to about 5%, except beside narrow peaks and in dips. Those at the Fermi level are averaged over about 0.1 eV, so beside a steep edge they take in its tail.", "The rest of the states lies in shells that aren't named, such as most elements' outer s, or in no orbital, as between the atoms. Most metals' empty p shells aren't projected on, so their neighbours' counts and shares take in part of that weight.", "The d shell of Y is wide enough to take in part of the neighbours' states, so its weight in the filled states and at the Fermi level can be too high.", "These states are calculated without spin–orbit coupling, which would split In 5p and Sn 5p.", "The remaining notes are on the crystal's structure and ground state.", "r²SCAN puts grey tin, the reference for Sn, about 0.1 eV per atom too far below white tin, the metal (against the real difference in Mehl et al., arXiv:2010.07168). So a metal's formation energy can be about 0.1 eV too high for each Sn atom, as our fit to measured intermetallics also finds, with a wide scatter. That changes its energy above the hull only where elemental Sn is a competing phase."], "structure": {"cell": {"a": 4.383, "b": 27, "c": 4.395}, "sites": [["Y", "4c", 0, 0.1564, 0.25], ["In", "4c", 0, 0.5484, 0.25], ["In", "4c", 0, 0.9454, 0.25], ["Sn", "4c", 0, 0.358, 0.25], ["Sn", "4c", 0, 0.7501, 0.25]], "relaxed_in": "r²SCAN", "starting_structure": "a calculated one from the Alexandria database"}, "values": {"filled_shells": {"Y 4d": {"electrons_per_atom": 2.3, "centre_eV": -2.32, "lower_mark_eV": -6.9, "upper_mark_eV": -0.4}, "In 5s": {"electrons_per_atom": 1.2, "centre_eV": -4.89, "lower_mark_eV": -8.7, "upper_mark_eV": -0.9}, "In 5p": {"electrons_per_atom": 1.8, "centre_eV": -3.5, "lower_mark_eV": -8.1, "upper_mark_eV": -0.6}, "Sn 5s": {"electrons_per_atom": 1.5, "centre_eV": -7.09, "lower_mark_eV": -9.5, "upper_mark_eV": -2.9}, "Sn 5p": {"electrons_per_atom": 2.6, "centre_eV": -2.68, "lower_mark_eV": -6.9, "upper_mark_eV": -0.6}}, "states_at_the_fermi_level_per_eV_per_atom": 0.48, "mean_states_per_eV_per_atom_in_ranges_from_the_fermi_level": {"−1.5 to 0 eV": 0.52, "−0.3 to 0 eV": 0.51, "0 to 0.3 eV": 0.49, "0 to 1.5 eV": 0.45}, "shares_at_the_fermi_level_percent": {"Sn 5p": 31, "Y 4d": 24, "In 5p": 23, "In 5s": 14, "Sn 5s": 5, "the rest": 4}, "states_at_the_fermi_level_per_eV_per_atom_of_its_element": {"Y 4d": 0.56, "In 5s": 0.17, "In 5p": 0.28, "Sn 5s": 0.055, "Sn 5p": 0.37}}, "ground_state": {"method": "r²SCAN", "program": "our DFT code", "energy_above_hull_meV_per_atom": 77, "magnetic_order": "none"}, "notes_on_the_results": {"notes": ["Within 1.5 eV of the Fermi level the density of states, per eV and atom and averaged over about 0.1 eV, is highest (0.61) at the lower end of that range. Within 1.5 eV of the Fermi level it is lowest (0.40) at +1.35 eV."]}, "run_times": {"this_property": ["Our DFT code, r²SCAN single point with density of states (10 atoms, 8×8×8 k-mesh, 15×15×15 k-mesh for the density of states): 58 s on 16 vCPUs (AMD EPYC)."]}}